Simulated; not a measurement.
{"formula": "CaPt2O4", "space_group": "P4_2/mmc", "property": "surface energy and work function", "of": {"face": "(1 0 0)", "termination": "half a plane of Ca, with PtO4 at 1.47 Å beneath it as cut"}, "method": {"name": "r²SCAN on a slab", "program": "dft", "known_error": "In our r²SCAN tests on four faces of Fe and Ni, work functions were 0.25 to 1.0 eV too low, and Fe's mean surface energy matched measurement; other magnets' are untested."}, "notes": ["The slab was started in the crystal's magnetic order, and no other was tried at the face.", "The surface stress is rough: in our test on one face of a metal, it went from 0.8 to 1.9 N/m with the mesh and the thickness.", "The cut leaves half of one plane on each side, and a face that ends in a whole plane can have very different values.", "The cut breaks 12.4 Ca–O (2.47 Å) bonds per nm², for the two new faces together.", "The slab is bare and stoichiometric. A learned potential (PET-OMat) chose its cut and starting positions, from which r²SCAN relaxed it. A reconstruction may have been missed, and no other thickness was tried.", "The values leave out spin–orbit coupling.", "The remaining notes are on the crystal's structure and ground state.", "Without a U, r²SCAN can turn an insulating oxide or halide with moments into a metal.", "r²SCAN can give a metal moments that are too large, or that the real one lacks, and can choose the wrong order."], "caution": "The crystal's structure or ground state is in some doubt; see the notes after the results.", "structure": {"cell": {"a": 5.708, "c": 5.669}, "sites": [["Ca", "2c", 0, 0.5, 0], ["Pt", "4j", 0.2414, 0, 0], ["O", "8n", 0.2426, 0.2426, 0.25]], "relaxed_in": "r²SCAN", "starting_structure": "a calculated one from the Materials Project", "slab": {"atoms": 56, "thickness_A": 11.4, "surface_cell": {"a": 8.04, "b": 8.04, "gamma": 89.6}}}, "values": {"surface_energy_J_per_m2": 0.61, "work_function_eV": 3.95, "tensile_surface_stress_averaged_over_directions_N_per_m": -0.3, "outer_atoms_move_out_from_slab_middle_A": {"Ca": -0.33}}, "ground_state": {"method": "r²SCAN", "program": "dft", "energy_above_hull_meV_per_atom": 119, "magnetic_order": "ferromagnetic", "kind_of_order_is_decided_in_this_method": false}, "notes_on_the_results": {"notes": ["Another cut of this face gives 0.73 J/m², as the mean of its two sides.", "The remaining notes are on the crystal's structure and ground state.", "The magnetic order is undecided, since the lowest states are too close to rank with confidence.", "The moments vanish in a run with spin–orbit coupling, so the magnetic order that is given may exist only without it."]}, "run_times": {"this_property": ["The learned potential PET-OMat, first guess at the structure, which DFT may not use (14 atoms): 14 s on 4 vCPUs (AMD EPYC).", "The learned potential PET-OMat, screening and relaxations of candidate slabs, 3 runs (at most 96 atoms): from 82 s (1 face) to 6.9 min (12 faces) on 16 vCPUs, summing to 10 min.", "r²SCAN relaxation in a fixed cell, 4 runs (spin-polarised, cell with vacuum): from 88 s (56 atoms, 25 k-points, 5 steps) to 6.1 min (28 atoms, 49 k-points, 5 steps) on 16 vCPUs (AMD EPYC), summing to 14 min.", "r²SCAN single point, 12 runs (spin-polarised): from 48 s (14 atoms, 1,200 k-points) to 7.4 min (56 atoms, 50 k-points, cell with vacuum) on 16 vCPUs, summing to 25 min.", "Together these used 13 vCPU-hours.", "These runs were for 4 cuts of its faces together."]}}